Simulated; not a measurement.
{"formula": "ScZrAl2", "space_group": "Cmmm", "property": "Bader charges", "method": {"name": "r²SCAN, with Bader's analysis of the density", "program": "our DFT code", "known_error": "In our tests on over 100 crystals, our DFT code's and VASP's mean charges of an element differed by 0.01 e in the median, and by about 0.3 e at most, in perchlorates, where our DFT code's match a calculation with all the electrons."}, "notes": ["A Bader charge is not an oxidation state: in a salt it's usually smaller, and in an alloy it also counts how the atoms share the space.", "Our own script averages the atoms' charges, and gives any maximum of the density on a bond between two like atoms of a non-metal or metalloid to those atoms.", "Electrons between the atoms, as in an electride, count as an atom's unless the density has a maximum there."], "caution": "The crystal's structure or ground state is in some doubt; see the notes after the results.", "structure": {"cell": {"a": 6.099, "b": 8.356, "c": 3.025}, "sites": [["Sc", "2a", 0, 0, 0], ["Zr", "2b", 0.5, 0, 0], ["Al", "4f", 0.25, 0.25, 0.5]], "relaxed_in": "r²SCAN", "starting_structure": "a calculated one from the Alexandria database"}, "values": {"mean_charges_e": {"Sc": 1.24, "Zr": 0.75, "Al": -0.99}, "mean_basin_volumes_Å3": {"Sc": 12.6, "Zr": 18.1, "Al": 23.2}}, "ground_state": {"method": "r²SCAN", "program": "our DFT code", "energy_above_hull_meV_per_atom": 44, "magnetic_order": "antiferromagnetic"}, "notes_on_the_results": {"notes": ["The remaining notes are on the crystal's structure and ground state.", "DFT often gives a metal weak moments that the real one lacks, so this one's may not be real."]}, "run_times": {"this_property": ["Our DFT code, r²SCAN single point with Bader charges (8 atoms, 1,344 k-points, spin-polarised): 26 s on 16 vCPUs (AMD EPYC)."]}}